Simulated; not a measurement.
{"formula": "La3FeO7", "space_group": "Cmcm", "property": "relaxed structure and formation energy", "method": {"name": "r²SCAN", "program": "dft", "known_error": "On oxides and halides in our tests, it missed measured formation enthalpies by 0.07 eV per atom and volumes by 1% on average. Its competing phases and elements may have used any of our builds. Put on one zero, their energies agreed within 0.13 meV per atom in nine of ten, but about one magnetic run in fifty ended in another state."}, "notes": ["A learned potential took the relaxation's first steps, and DFT finished it. No distortion of lower symmetry was looked for, except any that an order of spins or orbitals brings, so the crystal may be unstable against one.", "The hull is built from a list of measured and predicted phases of these elements, in the same method. Most of those were relaxed by a learned potential and then loosely by DFT, which in a few left the potential's cell as it was.", "In our tests the cohesive energies of 22 transition metals missed by 0.4 eV per atom on average, and a compound carries its elements' errors in proportion.", "A label such as La1 counts that element's sites, in the structure's order.", "Our list of phases has no other structure of this formula, so none was compared.", "r²SCAN can choose the wrong magnetic order, or give one to a crystal that really has none."], "caution": "Some of these results are doubtful; see the notes after them.", "structure": {"cell": {"a": 11.258, "b": 7.26, "c": 7.488}, "sites": [["La", "4a", 0, 0, 0], ["La", "8g", 0.2128, 0.3357, 0.25], ["Fe", "4b", 0, 0.5, 0], ["O", "4c", 0, 0.4225, 0.25], ["O", "8g", 0.1309, 0.0388, 0.25], ["O", "16h", 0.1176, 0.3266, 0.5427]], "relaxed_in": "r²SCAN", "before_relaxation": {"source": "a guess, made by putting other elements into another crystal's structure, and relaxing or resizing it with learned potentials", "space_group": "Cmcm", "cell": {"a": 11.066, "b": 7.317, "c": 7.599}, "sites": [["La", "4a", 0, 0, 0], ["La", "8g", 0.2147, 0.3279, 0.25], ["Fe", "4b", 0, 0.5, 0], ["O", "4c", 0, 0.4263, 0.25], ["O", "8g", 0.13, 0.0355, 0.25], ["O", "16h", 0.1194, 0.3264, 0.54]]}}, "values": {"formation_energy_eV_per_atom": -2.967, "energy_above_hull_meV_per_atom": 16, "cohesive_energy_eV_per_atom": 6.27, "band_gap_eV": 0.19, "gap_is_direct": false, "least_direct_gap_eV": 0.36, "density_g_per_cm3": 6.34, "volume_Å3_per_atom": 13.91, "magnetic_order": "ferromagnetic", "kind_of_order_is_decided_in_this_method": false, "net_moment_μB_per_formula_unit": 3.0, "dimensions_of_bonding": 3, "is_polar": false, "nearest_neighbours_Å": {"Fe–O": 1.85, "La–O": 2.3}, "neighbours": {"La1": "8 O (4 at 2.40 and 4 at 2.73 Å) [distorted LaO₈ cube; 2 more O at 3.59 Å]", "La2": "7 O at 2.30 to 2.73 Å [2 more O at 3.09 Å]", "Fe": "6 O (4 at 1.85 and 2 at 1.95 Å) [FeO₆ octahedron]", "O1": "2 Fe at 1.95 Å (147° apart) and 2 La at 2.48 Å", "O2": "4 La (1 at 2.30, 1 at 2.34 and 2 at 2.40 Å)", "O3": "1 Fe at 1.85 Å and 3 La (1 at 2.44 and 2 at 2.73 Å)"}, "shortest_distances_of_other_pairs_Å": {"La–Fe": 3.27, "La–La": 3.73, "Fe–Fe": 3.74}, "lowest_mixture_of_other_formulas": [{"formula": "La4Fe3O12", "space_group": "P-1", "share_of_atoms": 0.576, "formation_energy_eV_per_atom": -2.724, "structure_is_from": "our own calculations"}, {"formula": "La2O2(O2)", "space_group": "C2/m", "share_of_atoms": 0.273, "formation_energy_eV_per_atom": -3.141, "structure_is_by_analogy": true}, {"formula": "La2O3", "space_group": "P-3m1", "share_of_atoms": 0.151, "formation_energy_eV_per_atom": -3.683, "structure_is_from": "the Materials Project"}], "energy_above_that_mixture_meV_per_atom": 16}, "notes_on_the_results": {"notes": ["Another state ties with parallel spins, which are shown by convention.", "Through its 8 O, La1 shares edges with 10 La and 2 Fe. Through its 7 O, La2 shares edges with 6 La and 2 Fe, and corners with 3 La and 2 Fe. Through its 6 O, Fe shares edges with 6 La, and corners with 4 La and 2 Fe (Fe–O–Fe 147°).", "The formation energy is relative to double hcp La, ferromagnetic bcc Fe and O₂ molecules.", "The relaxed crystal is itself among the listed phases, one built by analogy with a form of La₃RuO₇.", "The magnetic order is undecided, since the lowest states are too close to rank with confidence.", "The gap depends on the order: in r²SCAN and on the same k-points, another state, with opposed spins and no net moment, has a gap that is 0.05 eV wider.", "The band gap runs from the top of the valence bands at the zone-boundary point k = (1, 0, 0) in the minority spin to the bottom of the conduction bands at Γ in the other. The least direct gap within one spin lies at the zone-boundary point k = (1, 0, 0). Here k is in the reciprocal axes of the conventional cell.", "Without a U, the gap in r²SCAN of a compound with moments on an open d shell can be several times too narrow."]}, "run_times": {"relaxation_and_ground_state": ["The learned potential PET-OMat, first guess at the structure, which DFT may not use (22 atoms): 12 s on 4 vCPUs (Intel Xeon).", "r²SCAN single point, 4 runs (22 atoms): from 13 s (60 k-points, light settings) to 22 s (64 k-points, spin-polarised, light settings) on 4 vCPUs (AMD EPYC), summing to 76 s.", "r²SCAN single point, 18 runs (spin-polarised): from 9 s (22 atoms, 60 k-points, light settings) to 42 s (44 atoms, 90 k-points) on 16 vCPUs (AMD EPYC), summing to 5.3 min.", "r²SCAN relaxation (22 atoms, 128 k-points, spin-polarised, 6 steps): 30 s on 16 vCPUs (AMD EPYC).", "r²SCAN single point with band energies, 2 runs (22 atoms, 180 k-points, spin-polarised): 27 s (bands at 20 k-points) and 30 s (bands at 76 k-points) on 16 vCPUs (AMD EPYC).", "Together these used 1.9 vCPU-hours."]}}